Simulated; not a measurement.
{"formula": "RbKAgSb", "space_group": "P2_1/m", "property": "Mössbauer parameters", "of": {"nucleus": "121Sb"}, "method": {"name": "r²SCAN+rVV10", "program": "dft", "known_error": "In our tests its isomer shifts missed 16 measured ones by 0.5 mm/s on average, and its quadrupole couplings missed 83 measured ones of various elements, three of them Sb's, by 10% in the median."}, "notes": ["The parameters are for atoms at rest. Velocities are for the γ ray of 37.13 keV. The coupling is eQVzz, for the ground level's tabulated quadrupole moment Q of −543 mb (Stone, IAEA, INDC(NDS)-0833, 2021).", "The isomer shift is against InSb, from the density at the nucleus by a straight line that is fitted to the measured shifts of 16 sites. In our tests that line put InSb itself at +0.47 mm/s, and not at zero. How well it ranks similar crystals hasn't been tested.", "Spin–orbit coupling is left out, which can move the gradients at and beside Sb. In our tests it moved some heavy elements' by next to nothing, and Bi's in Bi₂Se₃ by over half.", "The remaining notes are on the crystal's structure and ground state.", "The gap in r²SCAN+rVV10 is typically 20 to 30% too narrow, by our tests."], "structure": {"cell": {"a": 6.491, "b": 6.281, "c": 7.081, "beta": 104.07}, "sites": [["Rb", "2e", 0.4553, 0.25, 0.8245], ["K", "2e", 0.8101, 0.25, 0.4958], ["Ag", "2a", 0, 0, 0], ["Sb", "2e", 0.2465, 0.25, 0.2727]], "relaxed_in": "r²SCAN+rVV10", "starting_structure": "a calculated one from the Open Quantum Materials Database"}, "values": {"sites": {"Sb": {"isomer_shift_mm_per_s": 1.1, "quadrupole_coupling_mm_per_s": 4.06, "Vzz_1e21_V_per_m2": -9.26, "asymmetry": 0.73, "Vzz_axis": "at 84° to its shortest bond (to Ag)"}}}, "ground_state": {"method": "r²SCAN+rVV10", "program": "dft", "energy_above_hull_meV_per_atom": 0, "magnetic_order": "none"}, "notes_on_the_results": {"notes": ["By Löwdin's projections, Sb's valence shell holds 1.74 s and 4.56 p electrons, of which the p orbital along the axis of Vzz holds 1.63 electrons, and the two across it 1.46 each on average. These counts move charge from anions to cations, so they compare only between sites with like neighbours, and to about 0.03 electron. In our tests an imbalance of under 0.2 electron followed the gradient poorly. In a few test crystals an s electron was worth about −19 mm/s of shift, and a p electron +1."]}, "run_times": {"this_property": ["r²SCAN+rVV10 single point with electric field gradients (8 atoms, 150 k-points): 31 s on 4 vCPUs (Intel Xeon).", "r²SCAN+rVV10 single point (8 atoms, 150 k-points): 47 s on 4 vCPUs (Intel Xeon).", "Together these used 5.2 vCPU-minutes."]}}